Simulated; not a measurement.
{"formula": "NdB6", "space_group": "Pm-3m", "property": "relaxed structure and ground state", "method": {"name": "PBE", "program": "our DFT code", "in_general": "The crystal is relaxed with density functional theory in our DFT code, a plane-wave PAW code, using PBE, a GGA functional, with spin. DFT starts from a learned potential's guess (PET-MAD or PET-OMat) where that lies near the starting structure, and from the starting structure too where the guess goes far. A few collinear magnetic orders are tried wherever a moment survives, and the relaxation keeps the starting symmetry unless such an order lowers it. All this is at 0 K, for perfectly ordered crystals, without zero-point energy, spin–orbit coupling, a Hubbard U or long-range dispersion forces.", "caveats": ["Holding 4f in the core can leave false steps in formation energy against La and Lu, which keep it in the valence. We haven't measured them in PBE. A frozen 4f shell overstates the lanthanides' contraction. In our r²SCAN tests against measured cells, insulators' volumes were typically 2% too large with Pr or Nd and 1 to 2% too small with Dy to Tm, against 0.5% too large with Y, La or Lu.", "Our PAW files hold the 4f electrons of Nd in the core, as those of a trivalent ion, so its 4f moments and levels are left out unless a method treats that shell by name."]}, "notes": ["Nd is calculated as trivalent, with its 4f electrons held in the core, so their moment and levels are left out. Its PAW file is pslibrary's, regenerated by Quantum ESPRESSO 7.5's atomic code with an added f projector that was set by agreement with VASP.", "Holding 4f in the core can leave false steps in formation energy against La and Lu, which keep it in the valence. We haven't measured them in PBE. A frozen 4f shell overstates the lanthanides' contraction. In our r²SCAN tests against measured cells, insulators' volumes were typically 2% too large with Pr or Nd and 1 to 2% too small with Dy to Tm, against 0.5% too large with Y, La or Lu."], "values": {"volume_Å3_per_atom": 10.1, "density_g_per_cm3": 4.91, "formation_energy_eV_per_atom": -0.47, "band_gap_eV": 0.0, "magnetic_order_without_4f_moments": "none"}, "structure": {"cell": {"a": 4.135}, "sites": [["Nd", "1a", 0, 0, 0], ["B", "6f", 0.1997, 0.5, 0.5]], "relaxed_in": "PBE", "starting_structure": "a measured one from the Crystallography Open Database", "before_relaxation": {"space_group": "Pm-3m", "cell": {"a": 4.128}, "sites": [["Nd", "1a", 0, 0, 0], ["B", "6f", 0.207, 0.5, 0.5]]}}, "measured": ["Measured at an unlisted temperature: a = 4.128 Å (Blum and Bertaut, Acta Crystallographica 7, 81, 1954; COD 2311004). The relaxed volume is 0.5% larger. In the measured cell, the relaxed fractional coordinates put every atom within 0.03 Å of its measured place."], "notes_on_the_results": {"notes": ["Relaxed NdB₆: space group Pm-3m, 7 atoms in the primitive cell, 10.10 Å³ per atom, 4.91 g/cm³", "Neighbours: Nd has 24 B at 3.04 Å. B has 5 B (1 at 1.65 and 4 at 1.76 Å) and 4 Nd at 3.04 Å.", "Formation energy: −0.470 eV per atom, from double hcp Nd (space group P6_3/mmc) and α-rhombohedral B (space group R-3m).", "Magnetism: no moments survive from a start with parallel spins. Nd's 4f moment is left out, since its 4f electrons are held in the core.", "Band gap (PBE): none, so it is a metal. The density of states at the Fermi level, averaged over about 0.1 eV, is 0.11 per eV per atom."]}, "run_times": {"this_calculation": ["Our DFT code, PBE single point, 4 runs (7 atoms): from 1 s (500 k-points, light settings) to 2 s (500 k-points, spin-polarised, light settings) on 4 vCPUs (AMD EPYC), summing to 7 s.", "Our DFT code, PBE relaxation (7 atoms, 9×9×9 k-mesh, 5 steps): 6 s on 4 vCPUs (AMD EPYC).", "Our DFT code, PBE single point with band energies (7 atoms, 686 k-points, bands at 118 k-points): 3 s on 4 vCPUs (AMD EPYC).", "Together these used 64 vCPU-seconds."]}}